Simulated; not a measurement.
{"material": "amorphous Hf₃₇Al₂₈Y₂₆La₉ oxide", "family": "amorphous high-κ oxides", "design": {"base": "Hf", "second": "Y", "second_percent": 26, "third": "Al", "third_percent": 28, "fourth": "La", "fourth_percent": 9, "nitrogen": 0}, "nominal_atomic_percent": {"Al": 10.43, "Hf": 13.78, "La": 3.35, "O": 62.76, "Y": 9.68}, "method": "One cell of this glass, which learned potentials quenched from the melt and DFT then relaxed. One cell's values scatter about the glass's. Springs kept the hot anions from pairing. So fast a quench leaves more disorder than a real glass has, and the composition may really crystallise or unmix. VASP then calculated the cells in r²SCAN+rVV10 at one k-point, without spin. A cell counts as relaxed if no force is over 0.15 eV/Å. A learned potential proposes how the ions follow a strain or a field, and directions in which it slides are pinned. That can leave one cell's modulus a fifth too high. The moduli are Voigt's averages, an upper bound. Neighbours are counted within 1.32 times the cation's usual distance to its three nearest anions, and their means are over the cations. The mean bond length averages each kind of bond's median. The formation energy is from the elements' crystals and molecules, whose runs had their own cutoff and k-meshes, with no correction. The electrons' responses are plain r²SCAN's. The spectrum is of independent electrons on a finer mesh, with the empty bands raised by HSE06's shift. Tauc's line is fitted where α is 30,000 to 200,000 per cm, and no gap is given where it ends well below the cells' lowest transitions. The index is at 633 nm, from ε∞ in a finite field, with that spectrum's dispersion.", "check_against_measurements": {"summary": "Against measurements on dense films and bulk glasses of oxides and oxynitrides, this method's mean error, and its root-mean-square error in a change, were: density 1% low and 5% (45 cases); Young's modulus 18% low and 21% (29 cases); index 1% high and 3% (34 cases); dielectric constant κ 3% low and 37% (76 cases); Tauc gap 13% low and 23% (31 cases, and 1 with no value). Over amorphous materials of all sorts, they were 1% high and 2% for 50 bond lengths, and 1% high and 13% for 53 coordination numbers. No formation energy or thermal conductivity was compared.", "properties": {"density": {"bar": "met", "least_change_taken_as_resolved": "12%"}, "Young's modulus": {"bar": "missed, with an error in a change of 21% (23% among films), against a bar of 11% and 64% for predicting no change", "least_change_taken_as_resolved": "26%"}, "refractive index": {"bar": "missed, with an error in a change of 4.1% among films, against a bar of 3.5% and 19% for predicting no change", "least_change_taken_as_resolved": "7%"}, "dielectric constant κ": {"bar": "missed, with an error in a change of 37% (45% among films), against a bar of 15% and 90% for predicting no change", "least_change_taken_as_resolved": "57%"}, "Tauc gap": {"bar": "missed, with an error in a change of 23%, against a bar of 9% and 39% for predicting no change", "least_change_taken_as_resolved": "26%"}, "mean bond length": {"bar": "missed, with an error in a change of 2.7% among films, against a bar of 2% and 22% for predicting no change", "least_change_taken_as_resolved": "4%"}, "mean coordination number": {"bar": "missed, with an error in a change of 13% (15% among films), against a bar of 10% and 69% for predicting no change", "least_change_taken_as_resolved": "17%"}}}, "atoms_in_the_cell": {"Al": 11, "Hf": 14, "La": 3, "O": 64, "Y": 10}, "density_g_per_cm3": 6.532, "youngs_modulus_gpa": 125.585, "mean_coordination": 5.816, "mean_bond_length_angstrom": 2.133, "formation_energy_ev_per_atom": -3.648, "static_dielectric_constant": 20.627, "refractive_index": 1.958, "tauc_gap_ev": 5.581, "bulk_modulus_gpa": 111.841, "shear_modulus_gpa": 47.829, "electronic_dielectric_constant": 3.738, "hse06_gap_between_levels_at_gamma_ev": 5.56, "failures": [], "structure_from_the_learned_potential": {"cubic_cell_side_angstrom": 10.996, "positions_angstrom": {"Al": [[1.546, 6.118, 0.249], [8.858, 1.593, 6.14], [3.947, 4.666, 10.933], [6.534, 2.662, 7.946], [7.829, 1.828, 10.778], [10.702, 0.004, 10.888], [10.487, 7.606, 4.988], [2.333, 4.212, 8.109], [2.429, 1.979, 5.863], [5.01, 5.535, 8.285], [7.216, 8.621, 8.86]], "Hf": [[0.409, 1.551, 3.305], [7.638, 6.674, 6.588], [9.896, 2.582, 8.853], [4.175, 2.618, 2.984], [2.003, 0.81, 8.521], [4.19, 8.379, 7.408], [2.985, 10.809, 1.328], [9.755, 9.703, 7.828], [5.718, 3.889, 5.346], [6.366, 10.689, 1.713], [5.243, 8.361, 4.222], [1.751, 8.482, 9.28], [4.932, 0.051, 9.61], [10.423, 4.092, 5.243]], "La": [[4.997, 7.609, 0.342], [2.463, 5.843, 5.274], [5.804, 0.362, 5.749]], "O": [[9.663, 2.149, 4.603], [3.995, 1.845, 5.065], [0.932, 4.736, 7.036], [5.838, 6.975, 7.626], [9.59, 3.245, 6.946], [7.106, 7.431, 10.163], [5.481, 7.12, 2.72], [8.254, 5.795, 8.226], [9.572, 0.794, 7.615], [3.218, 1.023, 10.327], [3.982, 3.499, 1.213], [10.452, 9.098, 5.98], [7.659, 3.235, 0.798], [2.679, 2.58, 7.49], [3.467, 5.402, 7.485], [5.76, 9.537, 8.47], [4.224, 7.277, 5.547], [0.26, 7.026, 1.101], [3.725, 7.71, 9.272], [9.741, 6.283, 5.97], [2.145, 8.297, 7.169], [0.515, 10.493, 9.258], [7.723, 2.759, 9.21], [7.137, 2.39, 6.294], [5.381, 5.193, 10.02], [9.894, 4.385, 9.726], [3.271, 10.189, 8.56], [4.191, 9.721, 5.771], [5.455, 1.33, 8.179], [1.09, 4.571, 0.864], [8.122, 8.5, 7.323], [1.725, 0.464, 6.507], [1.326, 6.484, 9.562], [4.083, 4.346, 4.31], [8.03, 0.593, 2.335], [8.118, 0.085, 5.489], [8.502, 6.043, 1.182], [5.74, 4.136, 7.466], [10.165, 9.74, 0.968], [9.561, 7.822, 3.475], [10.984, 10.612, 3.653], [4.742, 9.928, 0.441], [1.15, 7.773, 4.366], [10.458, 2.772, 2.121], [6.853, 5.428, 5.128], [9.486, 1.268, 10.499], [2.333, 1.789, 2.606], [0.784, 2.21, 9.374], [6.557, 0.648, 10.81], [2.11, 9.133, 0.28], [8.979, 4.63, 3.76], [5.996, 10.176, 3.675], [2.815, 4.008, 9.787], [10.706, 8.145, 8.715], [2.698, 9.751, 2.988], [7.383, 8.918, 1.708], [1.127, 2.693, 4.915], [3.268, 6.143, 0.633], [8.543, 9.6, 9.538], [4.684, 0.869, 2.083], [7.094, 8.012, 4.855], [0.564, 5.185, 4.029], [6.17, 2.782, 3.716], [1.017, 0.583, 0.959]], "Y": [[10.517, 5.969, 8.254], [8.921, 8.158, 0.326], [10.472, 5.146, 2.103], [7.642, 6.523, 3.203], [1.859, 9.625, 5.314], [8.72, 9.954, 3.783], [8.231, 2.711, 2.842], [7.756, 5.014, 10.318], [1.79, 2.679, 0.378], [0.74, 8.812, 2.234]]}}, "structure_relaxed_by_dft": {"cubic_cell_side_angstrom": 10.922, "positions_angstrom": {"Al": [[1.507, 6.034, 0.205], [8.845, 1.586, 6.137], [3.905, 4.614, 10.874], [6.507, 2.691, 7.903], [7.799, 1.832, 10.723], [10.654, 0.013, 10.84], [10.43, 7.481, 4.914], [2.286, 4.26, 8.069], [2.467, 2.007, 5.848], [4.972, 5.541, 8.226], [7.109, 8.566, 8.712]], "Hf": [[0.443, 1.504, 3.343], [7.527, 6.648, 6.456], [9.846, 2.597, 8.824], [4.196, 2.557, 2.977], [1.996, 0.832, 8.477], [4.11, 8.338, 7.318], [3.042, 10.711, 1.344], [9.668, 9.655, 7.798], [5.675, 3.811, 5.306], [6.396, 10.591, 1.682], [4.908, 8.472, 4.033], [1.717, 8.425, 9.247], [4.91, 0.061, 9.55], [10.334, 4.094, 5.204]], "La": [[4.949, 7.54, 0.327], [2.454, 5.754, 5.152], [5.825, 0.267, 5.884]], "O": [[9.66, 2.092, 4.601], [4.083, 1.883, 5.131], [0.905, 4.745, 6.959], [5.776, 6.984, 7.546], [9.532, 3.238, 6.912], [7.024, 7.405, 10.034], [5.316, 7.107, 2.663], [8.14, 5.757, 8.121], [9.582, 0.817, 7.606], [3.213, 0.993, 10.315], [3.921, 3.443, 1.225], [10.404, 8.946, 5.98], [7.652, 3.232, 0.823], [2.641, 2.616, 7.477], [3.444, 5.405, 7.403], [5.707, 9.553, 8.253], [4.117, 7.298, 5.438], [0.216, 6.981, 1.016], [3.706, 7.66, 9.191], [9.633, 6.207, 5.902], [2.045, 8.27, 7.17], [0.523, 10.417, 9.213], [7.692, 2.76, 9.165], [7.123, 2.358, 6.269], [5.327, 5.15, 9.954], [9.843, 4.419, 9.672], [3.243, 10.13, 8.513], [4.076, 9.722, 5.726], [5.393, 1.396, 8.159], [1.066, 4.532, 0.909], [8.078, 8.438, 7.225], [1.712, 0.509, 6.466], [1.331, 6.405, 9.437], [4.069, 4.299, 4.231], [8.066, 0.529, 2.324], [8.135, 0.038, 5.558], [8.386, 6.036, 1.135], [5.729, 4.157, 7.403], [10.11, 9.653, 0.955], [9.485, 7.732, 3.435], [0.197, 10.466, 3.691], [4.768, 9.846, 0.408], [1.163, 7.704, 4.293], [10.46, 2.713, 2.113], [6.759, 5.39, 5.031], [9.447, 1.273, 10.459], [2.397, 1.625, 2.675], [0.782, 2.184, 9.38], [6.523, 0.671, 10.742], [2.145, 9.045, 0.305], [8.891, 4.564, 3.735], [6.027, 10.17, 3.677], [2.75, 3.994, 9.743], [10.516, 8.101, 8.852], [3.082, 9.424, 2.963], [7.338, 8.789, 1.707], [1.206, 2.748, 4.859], [3.213, 6.086, 0.637], [8.381, 9.616, 9.414], [4.722, 0.839, 2.043], [6.941, 8.021, 4.766], [0.501, 5.218, 3.976], [6.168, 2.74, 3.669], [1.049, 0.518, 1.012]], "Y": [[10.388, 5.973, 8.161], [8.905, 8.09, 0.212], [10.312, 5.116, 2.055], [7.452, 6.555, 3.125], [1.747, 9.558, 5.32], [8.512, 9.752, 3.83], [8.214, 2.642, 2.842], [7.688, 5.001, 10.218], [1.759, 2.641, 0.447], [0.767, 8.71, 2.199]]}}, "run_times": ["melt and quench on the learned potential PET-MAD-S 1.6 (with VASP's single points, to correct its pressure), 6 runs (97 to 102 atoms): 7,009 to 11,904 s each on 4 vCPUs (AMD EPYC).", "r²SCAN+rVV10 relaxation in VASP, 6 runs (97 to 102 atoms): 347 to 1,379 s each on 16 vCPUs (AMD EPYC).", "r²SCAN response to a field in VASP, 4 runs (97 to 102 atoms): 1,007 to 2,580 s each on 16 vCPUs (AMD EPYC, Intel Xeon).", "r²SCAN+rVV10 force constants in VASP, 4 runs (97 to 102 atoms): 493 to 1,119 s each on 16 vCPUs (AMD EPYC, Intel Xeon).", "r²SCAN+rVV10 elastic constants in VASP, 6 runs (97 to 102 atoms): 893 to 2,672 s each on 16 vCPUs (AMD EPYC, Intel Xeon).", "HSE06 levels in VASP, 4 runs (97 to 102 atoms): 286 to 449 s each on 16 vCPUs (AMD EPYC).", "r²SCAN optical spectrum in VASP, 4 runs (97 to 102 atoms): 774 to 1,197 s each on 16 vCPUs (AMD EPYC, Intel Xeon)."]}